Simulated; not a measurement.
{"formula": "C30H44N2O4", "space_group": "P-1", "property": "Bader charges", "method": {"name": "r²SCAN+rVV10, with Bader's analysis of the density", "program": "our DFT code", "known_error": "In our tests on over 100 crystals, our DFT code's and VASP's mean charges of an element differed by 0.01 e in the median, and by about 0.3 e at most, in perchlorates, where our DFT code's match a calculation with all the electrons."}, "notes": ["Sites are numbered by element in the order of the structure's list, and are given only where an element's atoms differ by 0.05 e or more.", "A Bader charge is not an oxidation state: in a salt it's usually smaller, and in an alloy it also counts how the atoms share the space.", "Our own script averages the atoms' charges, and gives any maximum of the density on a bond between two like atoms of a non-metal or metalloid to those atoms.", "The remaining notes are on the crystal's structure and ground state.", "In a crystal of molecules, the gap in r²SCAN+rVV10 was typically 35 to 45% narrower than by G₀W₀ in our tests."], "structure": {"cell": {"a": 5.489, "b": 10.999, "c": 10.903, "alpha": 91.71, "beta": 92.22, "gamma": 100.83}, "sites": [["C", "2i", 0.0169, 0.2404, 0.4634], ["C", "2i", 0.0275, 0.6688, 0.8881], ["C", "2i", 0.0226, 0.7825, 0.9706], ["C", "2i", 0.0957, 0.0509, 0.2999], ["C", "2i", 0.1256, 0.9594, 0.6376], ["C", "2i", 0.1633, 0.8657, 0.5555], ["C", "2i", 0.2146, 0.4252, 0.1129], ["C", "2i", 0.2157, 0.5421, 0.1913], ["C", "2i", 0.243, 0.2534, 0.4009], ["C", "2i", 0.2607, 0.8788, 0.9703], ["C", "2i", 0.2751, 0.1565, 0.3202], ["C", "2i", 0.2952, 0.1572, 0.7351], ["C", "2i", 0.4323, 0.3615, 0.4196], ["C", "2i", 0.4614, 0.6338, 0.1893], ["C", "2i", 0.4632, 0.7509, 0.2674], ["H", "2i", 0.0121, 0.247, 0.9355], ["H", "2i", 0.0654, 0.6981, 0.7942], ["H", "2i", 0.0643, 0.587, 0.1584], ["H", "2i", 0.1249, 0.3983, 0.5423], ["H", "2i", 0.1353, 0.1759, 0.0592], ["H", "2i", 0.1276, 0.9777, 0.2377], ["H", "2i", 0.1821, 0.625, 0.9189], ["H", "2i", 0.1375, 0.1991, 0.7055], ["H", "2i", 0.1767, 0.5182, 0.2863], ["H", "2i", 0.2547, 0.4509, 0.0183], ["H", "2i", 0.2533, 0.9597, 0.0298], ["H", "2i", 0.2628, 0.1215, 0.827], ["H", "2i", 0.2954, 0.9115, 0.8776], ["H", "2i", 0.3337, 0.8769, 0.5066], ["H", "2i", 0.3109, 0.7958, 0.2363], ["H", "2i", 0.3674, 0.3808, 0.1452], ["H", "2i", 0.4209, 0.8402, 1.0018], ["H", "2i", 0.3873, 0.4113, 0.7777], ["H", "2i", 0.3966, 0.6318, 0.6299], ["H", "2i", 0.4478, 0.1655, 0.2731], ["H", "2i", 0.4285, 0.7264, 0.3622], ["H", "2i", 0.4999, 0.6575, 0.094], ["O", "2i", 0.0263, 0.6699, 0.4592], ["O", "2i", 0.3153, 0.0569, 0.6512], ["N", "2i", 0.4036, 0.4509, 0.4952]], "relaxed_in": "r²SCAN+rVV10", "starting_structure": "a measured one from the Crystallography Open Database"}, "values": {"mean_charges_e": {"C": 0.16, "H": 0.04, "O": -1.19, "N": -0.86}, "charges_of_unlike_sites_e": {"C1": 0.58, "C2": 0.03, "C3": 0.04, "C4": -0.01, "C5": 0.54, "C6": 0.01, "C7": 0.03, "C8": 0.03, "C9": 0.0, "C10": -0.01, "C11": -0.02, "C12": 0.45, "C13": 0.63, "C14": 0.03, "C15": 0.04, "H1": -0.02, "H2": -0.01, "H3": -0.02, "H4": 0.63, "H5": -0.01, "H6": 0.05, "H7": -0.02, "H8": 0.04, "H9": 0.01, "H10": -0.01, "H11": 0.0, "H12": 0.02, "H13": 0.0, "H14": 0.1, "H15": -0.01, "H16": -0.02, "H17": 0.0, "H18": -0.01, "H19": 0.08, "H20": 0.05, "H21": 0.04, "H22": -0.01, "O1": -1.22, "O2": -1.16}, "mean_basin_volumes_Å3": {"C": 8.9, "H": 6.6, "O": 15.3, "N": 13.4}}, "ground_state": {"method": "r²SCAN+rVV10", "program": "our DFT code", "energy_above_hull_meV_per_atom": 132, "magnetic_order": "none"}, "notes_on_the_results": {"notes": ["The remaining notes are on the crystal's structure and ground state.", "Its volume ends 6% smaller than in the measured structure from which it began. The calculation leaves out thermal and zero-point expansion."]}, "run_times": {"this_property": ["Our DFT code, r²SCAN+rVV10 single point with Bader charges (80 atoms, 63 k-points): 48 s on 16 vCPUs (Intel Xeon)."]}}